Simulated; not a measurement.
{"property": "XPS core-level shifts at a defect", "host": "wurtzite ZnO", "formula": "ZnO", "space_group": "P6_3mc", "defect": "Ga on a site of Zn next to Na on a site of Zn", "symbol": "Ga_Zn–Na_Zn(0)", "charge": 0, "series": ["Core-level shifts of Ga in wurtzite ZnO", "Core-level shifts of Na in wurtzite ZnO", "Core-level shifts of the host's atoms around a guest on a site of Zn next to Na on a site of Zn in wurtzite ZnO"], "method": "Every value is calculated by DFT, and not measured, in the plane-wave PAW program VASP 6.6.1. The cell has 140 sites, on a lattice from r²SCAN in our DFT code, with one mean-value k-point, a cutoff of 410 eV, a finer grid for the density than usual and the PAW files Ga_d_GW, Na_pv, O and Zn. The start is the lowest state of this charge in an earlier search of many sites, shapes and spins, in r²SCAN and HSE06. Its relaxation is in the meta-GGA r²SCAN, as a closed shell. That state's bonds, charges and core levels are used to choose at most three atoms, within 5.5 Å of the defect. On that structure, r²SCAN, the screened hybrid HSE06 and the GGA PBEsol give each one's binding energy as the difference of two total energies (ΔSCF), without and with a whole core hole. Its electron leaves the cell, the valence electrons relax, and the atoms and the other core electrons are held. The hole has no spin, and there is no spin–orbit coupling. Such an energy holds a constant of the PAW file, so only its shift is given, from a reference in the same supercell. Our own code aligns each cell with the perfect one by its far atoms' core levels, and takes out the potential of a charged defect's images, as Kumagai and Oba's point charges (Phys. Rev. B 89, 195205) in the crystal's calculated static permittivity. Bader charges are from critic2, with the smooth valence density summed in the whole density's basins, so they can differ from all-electron ones. The warm-ups start from neutral atoms' density, which in a charged cell draws a harmless warning from VASP's mixer (BRMIX).", "definitions": "A positive shift is to a higher binding energy. It's that between two peaks of one sample, with one Fermi level, in the limit of few defects. A defect that moves the Fermi level also moves all the peaks together, which isn't counted. A charged defect's own potential is counted, with no screening by free carriers or by a nearby defect of the other sign. The initial-state part is from the Kohn–Sham core level in the ground state, and the screening part is the rest, which is negative where the electrons screen the hole better than at the reference. The final state is the one that an SCF with a closed shell reached, and there are no satellites, widths or intensities. Few atoms lie beside a dilute defect, so a shift doesn't show that its peak could be seen. A small v is a vacancy.", "lab_check": "This method missed its lab check, whose mark was a mean miss of 25%. On 36 shifts of a host's atom with one or two known bonds changed, r²SCAN's mean miss was 0.63 eV, or 56% of the measured shifts' mean size (59% in HSE06 and 52% in PBEsol). Of the 34 that were measured at 0.3 eV or more, it gave 33 the right sign and 1 almost no shift, but it gave the smaller shift of Si–H in silicon the wrong sign. All are lines of O, C, Si, Ge or As, so no metal's line was checked, and none was measured at a lone defect in a bulk crystal. They are of the same bond at a surface, at an interface or in a film, where its strain, screening and charge differ. Our shift was too large in 13 of the 14 where our defect was charged (mostly O–H), and too small in 15 of the 22 where it was neutral. On 6 shifts between two forms of a guest, mostly in heavily doped or implanted samples, r²SCAN's mean miss was 2.55 eV (89%), with every sign right. Most of that miss is from two shifts in SiO₂ between forms of opposite charge, which it made about 2.5 times too large.", "known_error": "In our tests in r²SCAN, a cell about twice as large moved 35 shifts at 16 charged defects by a mean 0.02 eV (1.5% of their mean size) and at most 0.08, and 12 shifts at 6 neutral ones by a mean 0.04 eV (6%) and at most 0.15, at a deep defect in silicon. A cutoff of 600 eV with harder PAW files for the light elements moved 20 shifts by a mean 0.01 eV (0.7%). Like atoms' core levels in the perfect cells differ by up to 0.04 eV, and mostly by under 0.01, so a shift of under 0.1 eV means little. Searching 61 defects again, with three times the random moves, found a lower state at 7 of their 183 stable charges (4%).", "lines": [{"line": "Ga 2p", "atom": "Ga1", "which": "the defect's own Ga", "neighbours_in_r²SCAN": "4 O at 1.83 to 1.88 Å", "Bader_charge_in_r²SCAN_e": 1.86, "against": "the line of Ga_Zn(+1) in the same crystal", "shift_eV": {"r²SCAN": -0.51, "HSE06": -0.53, "PBEsol": -0.49}, "agreement_between_methods": "The three methods agree on the sign. They span 0.04 eV, or 8% of their mean size.", "parts_in_r²SCAN_eV": {"initial_state": -0.53, "screening": 0.02}, "alignment_and_images_included_in_r²SCAN_eV": -0.36, "reference_sites_in_r²SCAN": [{"neighbours": "4 O at 1.87 to 1.88 Å", "Bader_charge_e": 1.86}]}, {"line": "Na 1s", "atom": "Na2", "which": "the defect's own Na", "neighbours_in_r²SCAN": "4 O at 2.16 to 2.21 Å", "Bader_charge_in_r²SCAN_e": 0.84, "against": "the line of Na_Zn(-1) in the same crystal", "shift_eV": {"r²SCAN": 0.52, "HSE06": 0.54, "PBEsol": 0.5}, "agreement_between_methods": "The three methods agree on the sign. They span 0.04 eV, or 8% of their mean size.", "parts_in_r²SCAN_eV": {"initial_state": 0.51, "screening": 0.01}, "alignment_and_images_included_in_r²SCAN_eV": 0.41, "reference_sites_in_r²SCAN": [{"neighbours": "4 O at 2.18 to 2.20 Å", "Bader_charge_e": 0.84}]}, {"line": "O 1s", "atom": "O3", "which": "the O whose bonds the defect changes most, or one of several such, which is on or near a site of its own, 1.8 Å from the nearest part of the defect", "neighbours_in_r²SCAN": "1 Ga at 1.83 Å, 2 Zn at 1.97 to 1.98 Å and 1 Na at 2.21 Å", "Bader_charge_in_r²SCAN_e": -1.3, "against": "the line of O in the perfect crystal", "shift_eV": {"r²SCAN": 0.15, "HSE06": 0.18, "PBEsol": 0.09}, "agreement_between_methods": "The three methods don't settle the sign, as at least one is within 0.1 eV of zero. They span 0.09 eV, or 64% of their mean size.", "parts_in_r²SCAN_eV": {"initial_state": -0.08, "screening": 0.23}, "alignment_and_images_included_in_r²SCAN_eV": 0.05, "reference_sites_in_r²SCAN": [{"neighbours": "4 Zn at 1.97 to 1.98 Å", "Bader_charge_e": -1.27}]}], "structure_in_r²SCAN": {"shape": "One Ga lies on a 4-fold site of Zn, with 4 O at 1.83 to 1.88 Å. One Na lies on a 4-fold site of Zn, with 4 O at 2.16 to 2.21 Å. Those two atoms are 3.29 Å apart.", "largest_force_eV_per_Å": 0.02, "triplet_above_the_closed_shell_at_this_structure_and_k_point_eV": 2.06, "nearest_and_most_shifted_atoms": {"columns": "atom, x, y and z (Å from the defect's middle), Bader charge (e), and initial-state shift (eV; Ga 2p, Na 1s, O 1s and Zn 2p) from its own site in the perfect crystal, or for one of the defect's own atoms from its reference", "rows": ["Ga1 -1.643 -0.003 0.002 +1.86 -0.53", "Na2 1.643 0.003 -0.002 +0.84 +0.51", "O3 -0.235 -0.973 -0.645 -1.30 -0.08", "O4 -1.626 1.780 -0.579 -1.29 +0.62", "O5 -3.204 -0.868 -0.578 -1.29 +0.59", "O6 -1.626 0.008 1.881 -1.29 +0.61", "O7 3.415 -1.034 -0.680 -1.29 -0.91", "O8 1.615 2.063 -0.672 -1.29 -0.85", "O9 1.614 0.016 2.190 -1.29 -0.79", "O10 1.622 0.006 -3.193 -1.27 +0.03", "Zn11 -3.236 -0.919 -2.613 +1.27 +0.22", "Zn12 3.264 -0.938 -2.593 +1.27 -0.20", "Zn13 1.630 1.896 -2.588 +1.27 -0.18", "Zn14 -3.252 -0.927 2.618 +1.27 +0.24", "Zn15 3.238 -0.921 2.633 +1.27 -0.19", "Zn16 -0.003 -0.926 -2.608 +1.27 +0.07", "Zn17 -3.255 2.824 0.016 +1.27 +0.24"]}, "references": {"Ga_Zn(+1)": "One Ga lies on a 4-fold site of Zn, with 4 O at 1.87 to 1.88 Å.", "Na_Zn(-1)": "One Na lies on a 4-fold site of Zn, with 4 O at 2.18 to 2.20 Å."}, "primitive_cell_Å": ["3.2354 0.0000 0.0000", "-1.6177 2.8020 0.0000", "0.0000 0.0000 5.2115"], "supercell_matrix": [[2, 4, -1], [1, -3, -1], [-4, -3, -1]], "nearest_image_Å": 12.4}, "run_times": ["r²SCAN relaxation in VASP, with core levels and a triplet's single point, 3 runs (140 atoms): 485 to 757 s each on 16 vCPUs (AMD EPYC, Intel Xeon).", "r²SCAN relaxation of the perfect cell in VASP, with core levels (140 atoms): 606 s on 16 vCPUs (AMD EPYC).", "r²SCAN single point in VASP, and its Bader charges in critic2, 4 runs (140 atoms): 355 to 543 s each on 16 vCPUs (AMD EPYC).", "r²SCAN single points without a core hole and with each, in VASP, from a semilocal warm-up, 4 runs (140 atoms): 531 to 1,034 s each on 16 vCPUs (AMD EPYC).", "HSE06 single point without a core hole, in VASP, from a semilocal warm-up, 4 runs (140 atoms): 999 to 1,560 s each on 16 vCPUs (AMD EPYC, Intel Xeon).", "HSE06 single point with a core hole, in VASP, from a semilocal warm-up, 6 runs (140 atoms): 1,393 to 1,996 s each on 16 vCPUs (AMD EPYC, Intel Xeon).", "PBEsol single points without a core hole and with each, in VASP, from a semilocal warm-up, 4 runs (140 atoms): 320 to 1,440 s each on 16 vCPUs (AMD EPYC, Intel Xeon).", "PBEsol single point without a core hole, in VASP, from a semilocal warm-up (140 atoms): 241 s on 16 vCPUs (AMD EPYC)."]}